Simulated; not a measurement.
{"formula": "FeTaO4", "space_group": "Pnc2", "property": "magnetocrystalline anisotropy and orbital moments", "method": {"name": "r²SCAN with spin–orbit coupling, in the projected form, by second variation, without the spins' canting", "program": "dft", "known_error": "On insulators with first-row d³ or high-spin d⁵ ions in our tests, it missed the measured anisotropy by up to 0.35 meV per magnetic atom. On eight of those in the DFT code, second variation missed by up to 0.13 meV, which was half of that crystal's measured value, and gave the wrong sign for one with a tiny anisotropy. r²SCAN has no unique form for spins that can tilt. On 60 random magnets with small cells, in the DFT code but with older PAW data and coarser k-meshes, the spin–orbit part in its multicollinear form, which we trust less, differed from the projected form's by a median of 21%, and had the other sign for 6."}, "notes": ["In the calculated order, spins are opposed in all of the Fe–Fe pairs at 3.65 Å and in none at 4.67 Å. The real crystal's pattern can be another.", "With so heavy an element, second variation can be a third off a self-consistent result.", "The anisotropy is for 0 K, and includes the dipolar energy. We haven't tested the orbital moments against measurements.", "An element's sites are numbered as they come in the structure.", "The remaining notes are on the crystal's structure and ground state.", "In our tests on oxides, the gap in r²SCAN with a U missed measured ones by 0.5 eV on average, and was about as often too wide as too narrow.", "r²SCAN+U can choose the wrong magnetic order, or give one to a crystal that really has none."], "structure": {"cell": {"a": 5.005, "b": 4.666, "c": 5.624}, "sites": [["Fe", "2a", 0, 0, 0], ["Ta", "2b", 0.5, 0, 0.3474], ["O", "4c", 0.1775, 0.2245, 0.2809], ["O", "4c", 0.3361, 0.7297, 0.5546]], "relaxed_in": "r²SCAN+U (U = 2.5 eV on Fe)", "starting_structure": "a calculated one from the Alexandria database"}, "values": {"anisotropy_constant_MJ_per_m3": 0.3, "anisotropy_energy_meV_per_magnetic_atom": 0.12, "easy_axis": "a", "hard_axis": "c", "direction_is_clear_of_the_known_error": false, "orbital_moments_μB": {"spins along a": {"Fe": 0.014, "Ta": -0.002}, "spins along b": {"Fe": 0.012, "Ta": -0.003}}}, "ground_state": {"method": "r²SCAN+U", "program": "dft", "energy_above_hull_meV_per_atom": 13, "magnetic_order": "antiferromagnetic"}, "notes_on_the_results": {"notes": ["Spin–orbit coupling is added to the collinear state by second variation. In r²SCAN the spin moments within atomic spheres are Fe ±3.89, O1 ±0.03, O2 ±0.08 μB. This calculation leaves out the U, so its moments and gap differ from the ground state's. Without spin–orbit coupling, and on a rough k-mesh, the gap is about 1.9 eV.", "The easiest direction comes out as a. Spins along b cost 0.125 meV per magnetic atom more, and along c, the hardest, 0.213. The barrier between the first two is K = 0.304 MJ/m³, to within about 0.015 from the k-points and their smearing. In our tests on insulators semilocal functionals have missed by as much as this K, so which direction is easiest is in some doubt.", "In meV per magnetic atom, the energy along b less that along a is made of +0.094 from spin–orbit coupling in second variation and +0.031 from the dipolar fields between the atoms (without a sample's shape). Half the change in each element's spin–orbit energy is Fe +0.065, Ta +0.027, O +0.002. That splits what two elements cause together equally between them, and would add up to the first part if second order were exact.", "Orbital moments are means over a site's atoms, projected on orthogonalised (Löwdin) atomic orbitals, in second variation, and positive where parallel to the atom's spin.", "The dipolar part is summed over the spin density of the run without spin–orbit coupling. It leaves out each atom's field on itself, taking an atom to be all the points that lie nearest to it. With touching spheres as the atoms, it would be +0.029 meV per magnetic atom, in place of +0.031.", "In its projected form, r²SCAN sees the spin density only along the direction that is being tested, so a tilt of the spins away from that direction has no exchange field. Symmetry lets the spins cant when they lie along some of these directions. The projected form leaves out the energy of that canting, which can exceed the whole anisotropy, and reverse its sign. Second variation in the multicollinear form, which includes canting but can also give an ion a false anisotropy, above all one of spin ½, would make the whole energy along b less that along a +0.161 meV per magnetic atom, in place of +0.125.", "The finest k-mesh has 720 points, with a smearing of 0.05 eV. The directions are compared by their free energies at that smearing. The PAW data and the cutoff, of 594 eV, are the defaults of the DFT code.", "The remaining notes are on the crystal's structure and ground state.", "The crystal lies 13 meV per atom above another structure of this formula, one from the Materials Project in space group P2/c."]}, "run_times": {"this_property": ["r²SCAN single point (12 atoms, 90 k-points, spin-polarised): 27 s on 4 vCPUs (Intel Xeon).", "NumPy and SciPy, dipolar sum over the spin density: 8 s on 4 vCPUs (Intel Xeon).", "r²SCAN single point with force-theorem magnetic anisotropy, continued from the converged state, 2 runs (12 atoms, 90 k-points, 720-point k-mesh for the non-self-consistent bands, spin-polarised): 4.6 to 5.4 min each on 4 vCPUs (Intel Xeon).", "Together these used 42 vCPU-minutes."]}}